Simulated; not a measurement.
{"formula": "RbNa5Be8O11", "space_group": "P-1", "property": "relaxed structure and formation energy", "method": {"name": "r²SCAN", "program": "dft", "known_error": "On oxides and halides in our tests, it missed measured formation enthalpies by 0.07 eV per atom and volumes by 1% on average. Its competing phases and elements may have used one too. Put on one zero, their energies agreed within 0.13 meV per atom in nine of ten, but about one magnetic run in fifty ended in another state."}, "notes": ["A learned potential took the relaxation's first steps, and DFT finished it. No distortion of lower symmetry was looked for, except any that an order of spins or orbitals brings, so the crystal may be unstable against one.", "The hull is built from a list of measured and predicted phases of these elements, in the same method. Most of those were relaxed by a learned potential and then loosely by DFT, which in a few left the potential's cell as it was.", "A label such as Na1 counts that element's sites, in the structure's order.", "The formation energy is relative to bcc Rb, bcc Na, hcp Be and O₂ molecules.", "Our list of phases has no other structure of this formula, so none was compared.", "The gap in r²SCAN is typically 20 to 30% too narrow, by our tests."], "caution": "Some of these results are doubtful; see the notes after them.", "structure": {"cell": {"a": 6.422, "b": 9.436, "c": 10.577, "alpha": 64.39, "beta": 89.39, "gamma": 70.19}, "sites": [["Rb", "2i", 0.2474, 0.265, 0.438], ["Na", "2i", 0.0899, 0.8636, 0.644], ["Na", "2i", 0.1283, 0.3601, 0.1278], ["Na", "2i", 0.2467, 0.0551, 0.0178], ["Na", "2i", 0.2512, 0.5552, 0.5273], ["Na", "2i", 0.262, 0.7663, 0.9619], ["Be", "2i", 0.0393, 0.1569, 0.7159], ["Be", "2i", 0.095, 0.6556, 0.2014], ["Be", "2i", 0.2155, 0.3914, 0.8532], ["Be", "2i", 0.2759, 0.8876, 0.3496], ["Be", "2i", 0.3331, 0.2182, 0.7409], ["Be", "2i", 0.3865, 0.7146, 0.2276], ["Be", "2i", 0.4455, 0.5882, 0.7746], ["Be", "2i", 0.4942, 0.9073, 0.7544], ["O", "2i", 0.0168, 0.3524, 0.9276], ["O", "2i", 0.0689, 0.8556, 0.4135], ["O", "2i", 0.0705, 0.3473, 0.678], ["O", "2i", 0.1249, 0.8419, 0.1644], ["O", "2i", 0.2132, 0.5732, 0.7811], ["O", "2i", 0.2875, 0.065, 0.2884], ["O", "2i", 0.304, 0.0403, 0.78], ["O", "2i", 0.3621, 0.5392, 0.2558], ["O", "2i", 0.4341, 0.2353, 0.8762], ["O", "2i", 0.4687, 0.7415, 0.7812], ["O", "2i", 0.4842, 0.7315, 0.3614]], "relaxed_in": "r²SCAN", "before_relaxation": {"source": "a measured one from the Crystallography Open Database", "space_group": "P-1", "cell": {"a": 6.456, "b": 9.455, "c": 10.634, "alpha": 64.4, "beta": 89.2, "gamma": 70.35}, "sites": [["Rb", "2i", 0.2473, 0.2656, 0.4385], ["Na", "2i", 0.0917, 0.8629, 0.6421], ["Na", "2i", 0.1271, 0.3612, 0.1276], ["Na", "2i", 0.247, 0.0528, 0.0166], ["Na", "2i", 0.2515, 0.5543, 0.5233], ["Na", "2i", 0.2619, 0.7606, 0.9601], ["Be", "2i", 0.0415, 0.1562, 0.7132], ["Be", "2i", 0.0907, 0.6572, 0.2007], ["Be", "2i", 0.2197, 0.3899, 0.8538], ["Be", "2i", 0.2738, 0.8859, 0.3532], ["Be", "2i", 0.3365, 0.2177, 0.7394], ["Be", "2i", 0.3846, 0.714, 0.2301], ["Be", "2i", 0.45, 0.5883, 0.7741], ["Be", "2i", 0.4967, 0.9076, 0.75], ["O", "2i", 0.0203, 0.3502, 0.928], ["O", "2i", 0.0667, 0.8543, 0.4161], ["O", "2i", 0.0748, 0.3479, 0.678], ["O", "2i", 0.1233, 0.8428, 0.1671], ["O", "2i", 0.2212, 0.5704, 0.7876], ["O", "2i", 0.2864, 0.0639, 0.2931], ["O", "2i", 0.3063, 0.0406, 0.7752], ["O", "2i", 0.3583, 0.5398, 0.2562], ["O", "2i", 0.4365, 0.2338, 0.8751], ["O", "2i", 0.4731, 0.7418, 0.7779], ["O", "2i", 0.4815, 0.7308, 0.3639]]}}, "values": {"formation_energy_eV_per_atom": -2.432, "energy_above_hull_meV_per_atom": 0, "cohesive_energy_eV_per_atom": 5.14, "band_gap_eV": 4.5, "density_g_per_cm3": 2.77, "volume_Å3_per_atom": 10.74, "magnetic_order": "none", "dimensions_of_bonding": 3, "is_polar": false, "nearest_neighbours_Å": {"Be–O": 1.53, "Na–O": 2.28, "Rb–O": 2.77}, "neighbours": {"Rb": "9 O at 2.77 to 3.25 Å, 4 Na at 3.03 to 3.27 Å and 6 Be at 3.07 to 3.30 Å [1 more O at 3.62 Å]", "Na1": "5 O at 2.29 to 2.48 Å", "Na2": "5 O at 2.28 to 2.47 Å", "Na3": "7 O at 2.33 to 2.92 Å and 4 Be (1 at 2.81, 2 at 2.82 and 1 at 2.87 Å) [1 more O at 3.23 Å]", "Na4": "8 O at 2.38 to 3.01 Å and 7 Be at 2.85 to 3.15 Å [distorted NaO₈ cube; 2 more O at 3.49 to 3.51 Å]", "Na5": "5 O at 2.36 to 2.60 Å [1 more O at 2.83 Å]", "Be1, Be2 and Be5": "4 O at 1.59 to 1.75 Å [BeO₄ tetrahedron, angles 95 to 119°]", "Be3": "4 O (3 at 1.54 to 1.58 and 1 at 2.33 Å) and 2 Be at 2.31 and 2.34 Å [BeO₄, with angles of 84 to 121°]", "Be4, Be7 and Be8": "3 O at 1.53 to 1.58 Å [BeO₃ trigonal plane]", "Be6": "4 O (1 at 1.61, 1 at 1.63 and 2 at 1.64 Å) [BeO₄ tetrahedron, angles 98 to 119°]", "O1": "2 Be at 1.56 and 1.59 Å (95° apart) and 4 Na at 2.28 to 2.45 Å", "O2": "2 Be at 1.55 and 1.61 Å (97° apart), 3 Na (1 at 2.29, 1 at 2.38 and 1 at 2.48 Å) and 1 Rb at 2.80 Å", "O3": "4 Be (3 at 1.64 to 1.75 and 1 at 2.33 Å), 2 Na at 2.56 and 2.63 Å and 2 Rb at 3.06 and 3.19 Å", "O4": "3 Be (2 at 1.64 and 1 at 1.71 Å) and 3 Na (1 at 2.33, 1 at 2.59 and 1 at 2.69 Å)", "O5 and O6": "2 Be at 1.54 Å (116 to 121° apart), 3 Na (2 at 2.31 to 2.47 and 1 at 2.77 to 2.92 Å) and 1 Rb at 2.89 to 3.24 Å", "O7": "3 Be (1 at 1.54, 1 at 1.62 and 1 at 1.63 Å) and 2 Na at 2.57 and 2.59 Å", "O8": "3 Be (1 at 1.55, 1 at 1.61 and 1 at 1.64 Å), 1 Rb at 2.81 Å and 3 Na (1 at 2.83 and 2 at 3.01 Å)", "O9": "3 Be (1 at 1.58, 1 at 1.63 and 1 at 1.67 Å) and 3 Na (1 at 2.39, 1 at 2.56 and 1 at 2.60 Å)", "O10": "2 Be at 1.53 Å (168° apart), 3 Na (1 at 2.36 and 2 at 2.47 Å) and 1 Rb at 2.94 Å", "O11": "3 Be (1 at 1.58 and 2 at 1.64 Å), 2 Na at 2.40 and 2.68 Å and 1 Rb at 2.77 Å"}, "shortest_distances_of_other_pairs_Å": {"Be–Be": 2.17, "Na–Be": 2.61, "Na–Na": 2.82}, "lowest_mixture_of_other_formulas": [{"formula": "Na2BeO2", "space_group": "P2_1/c", "share_of_atoms": 0.5, "formation_energy_eV_per_atom": -2.075, "structure_is_from": "the Materials Project"}, {"formula": "BeO", "space_group": "P6_3mc", "share_of_atoms": 0.38, "formation_energy_eV_per_atom": -2.978, "structure_is_from": "the Materials Project"}, {"formula": "Rb4Be3O5", "space_group": "C2/c", "share_of_atoms": 0.12, "formation_energy_eV_per_atom": -2.156, "structure_is_by_analogy": true}], "energy_above_that_mixture_meV_per_atom": -4}, "measured": ["Measured at an unlisted temperature: a = 6.456 Å, b = 9.455 Å, c = 10.634 Å, α = 64.40°, β = 89.20° and γ = 70.35° (Schuldt and Hoppe, Zeitschrift für anorganische und allgemeine Chemie 575, 77, 1989; COD 1540928). The relaxed volume is 1.4% smaller. In the measured cell, the relaxed fractional coordinates put every atom within 0.08 Å of its measured place.", "Measured: volume 10.89 Å³/atom (diffraction)."], "notes_on_the_results": {"notes": ["Through its 5 to 8 O, each Na shares a face with 0 to 1 Na, edges with 1 to 4 Na and 2 to 8 Be, and corners with 2 to 6 Na and 6 to 9 Be. Through its 3 to 4 O, each Be shares edges with 2 to 4 Na and 0 to 3 Be, and corners with 2 to 6 Na and 2 to 4 Be (Be–O–Be 97 to 168°). That count leaves out Rb.", "The relaxed crystal is itself among the listed phases, one from the Materials Project, and the Materials Project or the COD lists a sample in its space group.", "No moments survive from a start with parallel spins.", "Whether the band gap is direct is left open, since the calculated cell is nearly 2 copies of a smaller one, whose bands it folds together."]}, "run_times": {"relaxation_and_ground_state": ["The learned potential PET-MAD, first guess at the structure, which DFT may not use (50 atoms): 12 s on 4 vCPUs (Intel Xeon).", "r²SCAN single point, 2 runs (50 atoms): 22 s (24 k-points, spin-polarised) and 23 s (72 k-points) on 16 vCPUs (AMD EPYC).", "r²SCAN relaxation (50 atoms, 24 k-points, 5 steps): 19 s on 16 vCPUs (AMD EPYC).", "r²SCAN single point with band energies, 3 runs (50 atoms, 24 k-points): from 14 s (bands at 15 k-points) to 34 s (bands at 110 k-points) on 16 vCPUs (AMD EPYC), summing to 69 s.", "Together these used 36 vCPU-minutes."]}}